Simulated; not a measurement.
{"formula": "LiBaB9O15", "space_group": "R-3c", "property": "relaxed structure and ground state", "method": {"name": "PBEsol", "program": "VASP 6.6.1", "in_general": "The crystal is relaxed with density functional theory in VASP, a plane-wave PAW code, using PBEsol, a GGA functional, with spin. DFT starts from a learned potential's guess (PET-MAD or PET-OMat) where that lies near the starting structure, and from the starting structure too where the guess goes far. A few collinear magnetic orders are tried wherever a moment survives, and the relaxation keeps the starting symmetry unless such an order lowers it. All this is at 0 K, for perfectly ordered crystals, without zero-point energy, spin–orbit coupling, a Hubbard U or long-range dispersion forces. VASP gives the energies, forces and stresses, and our own optimiser moves the atoms and the cell, with the stress corrected for the finite cutoff."}, "structure": {"cell": {"a": 10.995, "c": 17.183}, "sites": [["Li", "6a", 0, 0, 0.25], ["Ba", "6b", 0, 0, 0], ["B", "18e", 0.4327, 0, 0.25], ["B", "36f", 0.065, 0.27, 0.1891], ["O", "18e", 0.1734, 0, 0.25], ["O", "36f", 0.0146, 0.2661, 0.9718], ["O", "36f", 0.1057, 0.5495, 0.7937]], "relaxed_in": "PBEsol", "starting_structure": "a measured one from the Crystallography Open Database", "before_relaxation": {"space_group": "R-3c", "cell": {"a": 10.964, "c": 17.033}, "sites": [["Li", "6a", 0, 0, 0.25], ["Ba", "6b", 0, 0, 0], ["B", "18e", 0.4306, 0, 0.25], ["B", "36f", 0.0646, 0.268, 0.1887], ["O", "18e", 0.1716, 0, 0.25], ["O", "36f", 0.016, 0.2688, 0.9725], ["O", "36f", 0.1067, 0.5514, 0.7933]]}}, "values": {"volume_Å3_per_atom": 11.53, "density_g_per_cm3": 2.67, "formation_energy_eV_per_atom": -2.59, "band_gap_eV": 5.72, "least_direct_gap_eV": 5.72, "magnetic_order": "none"}, "measured": ["The calculation began from the structure of COD 4336051 (Wu et al., Inorganic Chemistry, 2013, doi:10.1021/ic4015465)."], "notes_on_the_results": {"notes": ["Relaxed LiBaB₉O₁₅: space group R-3c, 52 atoms in the primitive cell, 11.53 Å³ per atom, 2.67 g/cm³", "Neighbours: Li has 3 O at 1.91 Å [LiO₃ trigonal plane]. Ba has 12 O (6 at 2.89 and 6 at 3.08 Å). B1 has 4 O (2 at 1.47 and 2 at 1.48 Å). B2 has 3 O (1 at 1.35, 1 at 1.36 and 1 at 1.41 Å). O1 has 2 B at 1.41 Å (120° apart) and 1 Li at 1.91 Å. O2 and O3 have 2 B at 1.35 to 1.48 Å (119 to 122° apart) and 1 Ba at 2.89 to 3.08 Å.", "Formation energy: −2.590 eV per atom, from bcc Li (space group Im-3m), bcc Ba (space group Im-3m), α-rhombohedral B (space group R-3m) and O₂ molecules.", "Magnetism: no moments survive from a start with parallel spins.", "Band gap (PBEsol): 5.72 eV, direct, at Γ."]}, "run_times": {"this_calculation": ["The learned potential PET-MAD, first guess at the structure, which DFT may not use (52 atoms): 15 s on 4 vCPUs (AMD EPYC).", "VASP, PBEsol single point, 2 runs (52 atoms): 3.2 min (50 k-points) and 4.0 min (3×3×3 k-mesh, spin-polarised, light settings) on 32 vCPUs (AMD EPYC).", "The learned potential PET-OMat, finite-difference Hessian to precondition DFT's relaxation (52 atoms): 12 s on 4 vCPUs (AMD EPYC).", "VASP, PBEsol relaxation (52 atoms, 3×3×3 k-mesh, 3 steps): 5.6 min on 32 vCPUs (AMD EPYC).", "VASP, PBEsol single point with band energies (52 atoms, 3×3×3 k-mesh, bands at 30 k-points): 8.5 min on 32 vCPUs (AMD EPYC).", "Together these used 11 vCPU-hours."]}}